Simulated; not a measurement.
{"what": "The passage of one H₂ molecule from the gas through monolayer 1H-MoTe₂ with no defect.", "series": ["Gases through monolayer 1H-MoTe₂ with no defect (the gas changes)", "H₂ through openings in monolayer 1H-MoTe₂ (the opening changes)", "H₂ through sheets with no defect (the sheet changes)"], "method": "Plane-wave PAW DFT in VASP 6.6.1, with Gaussian smearing of 0.01 eV, and a correction of the energy for the cell's dipole. Structures, and every value that names no other method, are from r²SCAN+rVV10 on Γ alone, at its own lattice constant. Structures, paths and vibrations are on quicker settings (450 eV, coarser grids and softer datasets), and the values under energies are single points at 500 eV. At each minimum and top the next lower total moment was tried too. So was the next higher, if the free guest and the empty sheet have that much, if moments were opposed, or if the gap for turning a spin was under 1.2 eV. Where a low-lying state had two or more unpaired electrons on separate atoms, one start with those opposed was tried as well. The values of HSE06+D3(BJ), rev-vdW-DF2, RPBE+D3(0) are single points at those structures, from r²SCAN+rVV10's lowest spin state and any of another total within 0.4 eV, and not their own minima or saddles. D3 is added by the library dftd3, with no three-body term. Each value under energies includes the change that r²SCAN+rVV10 gave on a shifted 2×2 k-mesh. The periodic cell is neutral, with one guest, and the sheet free-standing, with no substrate or field. Spin is collinear, with no spin–orbit coupling. Energies are static, with no zero-point or thermal terms, except where they say so.", "search": "The learned potential PET-MAD-S 1.6 proposed the structures. It relaxed the gas from 36 random places and turns within the sheet, each at a fixed height and within 2.2 Å of the cell's middle, and from ten above it. From 4 of the lowest of those in which the gas and the sheet stayed whole, it pulled the gas out to both sides, which gave 2 whole ways through. r²SCAN+rVV10 followed the lowest 2 unlike ones from end to end, by our own optimiser: each image was relaxed across the path, with a spring to its proposed place, and the saddles of any highest humps were then converged with no spring. A saddle's order was tested only in the gas's own vibrations. For its well, r²SCAN+rVV10 also relaxed the gas from just over that middle, in two turns. Minima were relaxed in r²SCAN+rVV10 with every atom free and the cell fixed. No way was tried on which the gas comes out in pieces or changes atoms with the sheet, and reactions weren't searched for, so a lower route or minimum may exist.", "lab_check": "This kind missed four of its five marks against measurements, in r²SCAN+rVV10, one of them only for want of two rates. The barriers out of bilayer silica's cage for Ar, Kr and Xe are 1% under, 11% over and 22% over those that we infer from release temperatures on Ru (Zhong et al., Adv. Funct. Mater. 29, 1806583), so their rise from Ar to Xe is 57% too steep. Ten wells on graphene are 19% deeper in all than values scaled from graphite's, and neon's twice as deep. Three wells' heights are within 4%. Of twelve measured limits on rates through perfect sheets, ten are met, and for two we have no rate. We found no measured barrier for a known vacancy, boundary or hole, so those are unchecked.", "known_errors": "The search can miss a lower path or minimum. Eight random cases were searched again, harder and from another seed: seven gave the same within 2 meV, and one a top 16% higher. In cells 1.8 times as large, three cases on graphene and h-BN had tops and wells within 7%. The other functionals are at the main one's lattice constant, so part of their spread is strain. In graphene and h-BN, RPBE gains about 0.8 eV for each Å by which the sheet's bonds lengthen in all, which can be most of a low barrier, and rev-vdW-DF2 a third of that. On the chalcogenides that turns the relaxations' noise into up to 0.01 eV, or all of helium's well. ", "definitions": "Energies count from the free, relaxed gas and the empty sheet, unless they say otherwise. The path runs from above the sheet to below it. A height is that of the gas's centre of mass over the sheet's middle plane, as that lies about the opening. A well is a minimum in which the gas is whole, and none of its atoms lies within 1.2 times their covalent radii's sum of one of the sheet's. A minimum that fails that test counts as bonded, but for a noble gas's. The energy that is simply called the well's is that of the lowest before the path's first hump, or where the faces are alike, of any deeper one after its last, whose mirror image would come first. One within the opening is any between the first and last humps, and can lie outside the sheet. The contacts are the shortest, and the tightest for the atoms' covalent radii, and needn't be whole shells. An element's widening is the mean move, away from the gas and within the sheet's plane, of its atom that is nearest to the gas and any up to 0.3 Å further. A tilt is the angle of the molecule's axis from the upward normal.", "empty_sheet": {"cell": "Mo21Te42", "lattice_constant_A": 3.545, "faces_are_alike": true, "widest_straight_channel_radius_to_the_nuclei_A": 2.05, "cell_moment_muB": 0, "gap_between_the_cells_levels_at_Γ_eV": {"r²SCAN+rVV10": 1.16, "HSE06+D3(BJ)": 1.52}}, "free_gas": {"bonds_A": ["H–H 0.742"], "moment_muB": 0}, "outcome": "There is no barrier to give, as no path gave a reliable top. On the quicker settings the roughly relaxed images of one rise to about +3.69 eV from the free gas, though they may have skipped a higher point, or lie over a lower way.", "energies": {"well_over_the_free_gas_eV": {"r²SCAN+rVV10": -0.029, "HSE06+D3(BJ)": -0.049, "rev-vdW-DF2": -0.046, "RPBE+D3(0)": -0.062}}, "agreement": {"well_over_the_free_gas": "The 4 functionals span 0.033 eV (114% of r²SCAN+rVV10's value), and agree on the sign."}, "well": {"height_A": 5.42, "tilt_degrees": 8, "own_bonds_A": ["H–H 0.743"], "closest_contacts_A": ["H to Te 3.74", "H to Te 3.91", "H to Te 3.91"], "bader_charge_e": -0.01, "largest_move_of_a_sheet_atom_A": 0.0, "cell_moment_muB": 0, "gap_between_the_cells_levels_at_Γ_eV": {"r²SCAN+rVV10": 1.16, "HSE06+D3(BJ)": 1.52}}, "structures": {"about": "Cartesian positions in Å, from r²SCAN+rVV10, of the guest and then of 24 of the sheet's atoms about its way.", "cell": [[15.951, 3.07, 0.0], [-10.634, 12.279, 0.0], [0.0, 0.0, 18.0]], "empty": ["Mo 0.00 2.05 0.00", "Te 1.77 1.02 1.79", "Te 1.77 1.02 -1.79", "Te 0.00 4.09 1.79", "Te 0.00 4.09 -1.79", "Mo 5.32 -1.02 0.00", "Mo 3.54 2.05 0.00", "Te 5.32 1.02 1.79", "Te 5.32 1.02 -1.79", "Mo 1.77 5.12 0.00", "Te 3.54 4.09 1.79", "Te 3.54 4.09 -1.79", "Te -3.54 -2.05 1.79", "Te -3.54 -2.05 -1.79", "Mo 0.00 -4.09 0.00", "Mo -1.77 -1.02 0.00", "Te 0.00 -2.05 1.79", "Te 0.00 -2.05 -1.79", "Mo -3.54 2.05 0.00", "Te -1.77 1.02 1.79", "Te -1.77 1.02 -1.79", "Mo 1.77 -1.02 0.00", "Te 3.54 -2.05 1.79", "Te 3.54 -2.05 -1.79"], "well": ["H 0.08 0.06 5.79", "H 0.18 0.10 5.05", "Mo 0.00 2.05 0.00", "Te 1.77 1.02 1.80", "Te 1.77 1.02 -1.79", "Te 0.00 4.09 1.79", "Te 0.00 4.09 -1.79", "Mo 5.32 -1.02 0.00", "Mo 3.54 2.05 0.00", "Te 5.32 1.02 1.79", "Te 5.32 1.02 -1.79", "Mo 1.77 5.12 0.00", "Te 3.55 4.09 1.79", "Te 3.54 4.09 -1.79", "Te -3.55 -2.05 1.79", "Te -3.54 -2.05 -1.79", "Mo 0.00 -4.09 0.00", "Mo -1.77 -1.02 0.00", "Te 0.00 -2.05 1.80", "Te 0.00 -2.05 -1.79", "Mo -3.54 2.05 0.00", "Te -1.77 1.02 1.79", "Te -1.77 1.02 -1.79", "Mo 1.77 -1.02 0.00", "Te 3.54 -2.05 1.79", "Te 3.54 -2.05 -1.79"]}, "run_times": ["r²SCAN+rVV10 relaxations of the perfect sheet's unit in VASP, at eight lattice constants (3 atoms): 401 s on 32 vCPUs (AMD EPYC).", "r²SCAN+rVV10 relaxation in VASP, with any trials of other spin states, 4 runs (63 to 65 atoms): 840 to 1,418 s each on 32 vCPUs (AMD EPYC, Intel Xeon).", "r²SCAN+rVV10 relaxation in VASP, with any trials of other spin states (2 atoms): 126 s on 8 vCPUs (AMD EPYC).", "a search for resting places and paths, by the learned potential PET-MAD-S 1.6 (65 atoms): 756 s on 8 vCPUs (AMD EPYC).", "r²SCAN+rVV10 relaxation of one image across its path, in VASP, 141 runs (65 atoms): 285 to 13,249 s each on 16 vCPUs (AMD EPYC, Intel Xeon).", "r²SCAN+rVV10 search for a saddle in VASP, which didn't settle, 9 runs (65 atoms): 2,402 to 19,687 s each on 32 vCPUs (AMD EPYC, Intel Xeon).", "r²SCAN+rVV10 search for the lowest crossing of two spin states, in VASP, 2 runs (65 atoms): 5,280 to 13,217 s each on 32 vCPUs (AMD EPYC).", "r²SCAN+rVV10 search for a saddle in VASP, with the guest's vibrations and any trials of other spin states there (65 atoms): 14,673 s on 32 vCPUs (Intel Xeon).", "single points in VASP, with any trials of other spin states, by r²SCAN+rVV10, rev-vdW-DF2, RPBE+D3(0), 2 runs (63 to 65 atoms): 4,674 to 8,389 s each on 16 vCPUs (AMD EPYC).", "single points in VASP, with any trials of other spin states, by r²SCAN+rVV10, HSE06+D3(BJ), 2 runs (63 to 65 atoms): 1,943 to 2,370 s each on 32 vCPUs (AMD EPYC, Intel Xeon).", "the guest's vibrations by finite differences, in r²SCAN+rVV10, in VASP (2 atoms): 444 s on 8 vCPUs (Intel Xeon).", "single points in VASP, with any trials of other spin states, by r²SCAN+rVV10, rev-vdW-DF2, RPBE+D3(0) (2 atoms): 677 s on 8 vCPUs (Intel Xeon).", "single points in VASP, with any trials of other spin states, by r²SCAN+rVV10, HSE06+D3(BJ) (2 atoms): 572 s on 8 vCPUs (Intel Xeon).", "single points in VASP, with any trials of other spin states, by r²SCAN+rVV10 (2 atoms): 59 s on 8 vCPUs (Intel Xeon)."]}